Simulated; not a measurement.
{"formula": "ScPd2Zn", "space_group": "Fm-3m", "property": "Bader charges", "method": {"name": "r²SCAN, with Bader's analysis of the density", "program": "our DFT code", "known_error": "In our tests on over 100 crystals, our DFT code's and VASP's mean charges of an element differed by 0.01 e in the median, and by about 0.3 e at most, in perchlorates, where our DFT code's match a calculation with all the electrons."}, "notes": ["A Bader charge is not an oxidation state: in a salt it's usually smaller, and in an alloy it also counts how the atoms share the space.", "Our own script averages the atoms' charges, and gives any maximum of the density on a bond between two like atoms of a non-metal or metalloid to those atoms.", "Electrons between the atoms, as in an electride, count as an atom's unless the density has a maximum there."], "caution": "The crystal's structure or ground state is in some doubt; see the notes after the results.", "values": {"mean_charges_e": {"Sc": 1.65, "Pd": -0.93, "Zn": 0.21}, "mean_basin_volumes_Å3": {"Sc": 9.9, "Pd": 19.9, "Zn": 13.3}}, "structure": {"cell": {"a": 6.317}, "sites": [["Sc", "4a", 0, 0, 0], ["Pd", "8c", 0.25, 0.25, 0.25], ["Zn", "4b", 0.5, 0.5, 0.5]], "relaxed_in": "r²SCAN", "starting_structure": "a calculated one from the Open Quantum Materials Database"}, "ground_state": {"method": "r²SCAN", "program": "our DFT code", "energy_above_hull_meV_per_atom": 14, "magnetic_order": "none"}, "notes_on_the_results": {"notes": ["The remaining notes are on the crystal's structure and ground state.", "The crystal lies 14 meV per atom above another structure of this formula, one from OQMD in space group I4/mmm."]}, "run_times": {"this_property": ["Our DFT code, r²SCAN single point with Bader charges (4 atoms, 15×15×15 k-mesh): 13 s on 4 vCPUs (Intel Xeon)."]}}